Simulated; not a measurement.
{"formula": "BaBi2O6", "space_group": "P-31m", "property": "lattice thermal conductivity", "of": {"temperature_K": 600}, "method": {"name": "the phonons' Boltzmann equation with three-phonon, four-phonon and isotope scattering, and wave-like tunnelling between branches, on forces from r²SCAN", "program": "The DFT code, phono3py 4.13 and FourPhonon 1.3, with our own scripts for the force constants", "known_error": "In our test of r²SCAN near 300 K on 44 crystals that are bonded in three dimensions, it lay typically 13% above single crystals' measured values and 50% above polycrystals', and one in ten was off by a factor of 2."}, "notes": ["The crystal is taken as perfectly ordered, and any mixing of its elements on one kind of site, as in a solid solution, would usually lower the conductivity, and greatly if their masses differ widely.", "The conductivity is a mean over directions, for the perfect lattice as it is at 0 K, whether or not that survives to this temperature.", "The force constants were fitted to the forces in 100 randomly displaced supercells, with Born charges found by perturbation theory with r²SCAN.", "The strongest bonds set the cubic forces' share, which says little of a loosely held atom.", "The carriers' medians are weighted by the heat that each mode carries, and that of the free path needn't be the product of the other two. These medians follow whichever modes still carry the heat, so more scattering can raise them.", "Branches are counted from the lowest at each wavevector.", "The phonons' mesh has 1,089 wavevectors, and a listed mode's share of the heat is that of all its equivalent wavevectors together. The modes nearest Γ also stand for the longer waves that the mesh misses, so their shares, and those of the lowest frequencies, depend on the mesh.", "Tunnelling between branches is in the conductivity, and is left out of the shares of the heat and of the medians.", "The grains' walls are taken to scatter every phonon. The values by axis within one grain have the bulk crystal's tunnelling.", "Wavevectors q are in the reciprocal axes of the conventional cell.", "The vibrations are calculated without spin–orbit coupling, which can shift them with such heavy atoms.", "The remaining notes are on the crystal's structure and ground state.", "The gap in r²SCAN is typically 20 to 30% too narrow, by our tests."], "caution": "Some of these results are doubtful; see the notes after them.", "structure": {"cell": {"a": 5.606, "c": 5.779}, "sites": [["Ba", "1a", 0, 0, 0], ["Bi", "2d", "1/3", "2/3", 0.5], ["O", "6k", 0.3805, 0, 0.295]], "relaxed_in": "r²SCAN", "starting_structure": "a calculated one, made by putting other elements into a structure from the Materials Project or the Crystallography Open Database and relaxing it with the learned potential PET-OMat"}, "values": {"conductivity_W_per_m_K": 2.1, "conductivity_by_axis_W_per_m_K": {"a": 2.5, "b": 2.5, "c": 1.3}, "isotopically_pure_conductivity_W_per_m_K": 2.1, "conductivity_in_100_nm_grains_W_per_m_K": 1.8, "conductivity_by_axis_within_one_100_nm_grain_W_per_m_K": {"a": 2.1, "b": 2.1, "c": 1.1}, "frequency_below_which_heat_is_carried_in_100_nm_grains_cm-1": {"50%": 53, "90%": 217}, "percent_of_heat_by_the_lowest_three_branches_in_100_nm_grains": 70, "lattice_thermal_diffusivity_mm2_per_s": 0.94, "isochoric_heat_capacity_MJ_per_m3_K": 2.23, "heat_carriers": {"median_free_path_nm": 10, "median_speed_km_per_s": 1.9, "median_lifetime_ps": 5.7, "percent_of_heat_capacity_that_carries_half_the_heat": 2.0}, "frequency_below_which_heat_is_carried_cm-1": {"50%": 49, "90%": 204}, "percent_of_heat_by_frequency_cm-1": {"0 to 50": 51, "50 to 100": 29, "100 to 150": 5, "150 to 200": 3, "200 to 250": 4, "250 to 300": 2, "over 300": 5}, "percent_of_heat_by_branch": {"1": 22, "2": 23, "3": 29, "4": 3, "5": 2, "6": 1, "7 to 27": 19}, "modes_that_carry_the_most_heat": [{"branch": 3, "at": "q = (1/11, 0, 0)", "equivalent_wavevectors": 6, "frequency_cm-1": 30, "speed_km_per_s": 4.8, "lifetime_ps": 26, "percent_of_heat": 7.9}, {"branch": 2, "at": "q = (1/11, 0, 1/9)", "equivalent_wavevectors": 12, "frequency_cm-1": 20, "speed_km_per_s": 2.2, "lifetime_ps": 29, "percent_of_heat": 3.5}, {"branch": 3, "at": "q = (1/11, 0, 1/9)", "equivalent_wavevectors": 12, "frequency_cm-1": 36, "speed_km_per_s": 4.2, "lifetime_ps": 7.2, "percent_of_heat": 3.0}, {"branch": 1, "at": "q = (1/11, 0, 1/9)", "equivalent_wavevectors": 12, "frequency_cm-1": 19, "speed_km_per_s": 2.5, "lifetime_ps": 18, "percent_of_heat": 2.9}, {"branch": 3, "at": "q = (1/11, 1/11, 0)", "equivalent_wavevectors": 6, "frequency_cm-1": 51, "speed_km_per_s": 4.6, "lifetime_ps": 11, "percent_of_heat": 2.4}, {"branch": 3, "at": "q = (2/11, 0, 1/9)", "equivalent_wavevectors": 12, "frequency_cm-1": 61, "speed_km_per_s": 4.1, "lifetime_ps": 5.6, "percent_of_heat": 1.8}, {"branch": 2, "at": "q = (1/11, 0, 0)", "equivalent_wavevectors": 6, "frequency_cm-1": 16, "speed_km_per_s": 2.6, "lifetime_ps": 17, "percent_of_heat": 1.6}, {"branch": 3, "at": "q = (2/11, 0, 0)", "equivalent_wavevectors": 6, "frequency_cm-1": 59, "speed_km_per_s": 4.5, "lifetime_ps": 7.2, "percent_of_heat": 1.4}], "heat_capacity_weighted_anharmonic_linewidth_percent_of_frequency": 3.4, "cubic_forces_at_classical_thermal_displacements_percent_of_harmonic": 22, "four_phonon_percent_of_heat_carrying_phonons_scattering": 12, "tunnelling_percent_of_conductivity": 11}, "ground_state": {"method": "r²SCAN", "program": "dft", "energy_above_hull_meV_per_atom": 0, "magnetic_order": "none"}, "notes_on_the_results": {"notes": ["The conductivity would be 13% higher without four-phonon scattering, and 1% higher in the relaxation-time approximation.", "Our own correction for the longest sound waves, which phono3py's mesh samples poorly, gives 9% of the conductivity.", "Tunnelling isn't calculated again for the mean values without four-phonon scattering, with one isotope of each element and in grains, but is held at 0.23 W/(m K).", "By the fitted force constants, the lowest optical mode at Γ is 86 cm⁻¹, moving the atoms mostly perpendicular to c, with 79% of its kinetic energy on Ba and 17% on Bi; and the lowest mode of the waves that double the cell, at L, is 26 cm⁻¹, moving the atoms mostly perpendicular to c, with 46% of its kinetic energy on Bi, 42% on Ba and 13% on O. Under 40 cm⁻¹ the fit can be off by tens of cm⁻¹, and can hide a weak instability.", "A separate calculation of its harmonic spectrum, by frozen waves, found no imaginary mode at its own wavevectors.", "The remaining notes are on the crystal's structure and ground state.", "Learned potentials relaxed some other structures of this formula and put them higher, and DFT didn't calculate them, so one may still be lower."]}, "run_times": {"this_property": ["Drawing of randomly displaced supercells: 1 s on 4 vCPUs (AMD EPYC).", "r²SCAN single point, 34 runs: from 6 s (45 atoms, 2×2×2 k-mesh) to 14 s (45 atoms, 18 k-points) on 16 vCPUs (AMD EPYC), summing to 5.4 min.", "r²SCAN single point, 70 runs: from 9 s (27 atoms, 12 k-points) to 27 s (36 atoms, 12 k-points) on 4 vCPUs, summing to 20 min.", "r²SCAN DFPT permittivity and Born charges with their ground state (9 atoms, 5×5×5 k-mesh, further k-points of its own for the field's response): 10 s on 16 vCPUs (AMD EPYC).", "phono3py and FourPhonon, phonon Boltzmann transport with three-phonon scattering and randomly sampled four-phonon processes, after a fit of force constants to given forces (9 atoms, 1,089 three-phonon q-points): 4.0 min on 16 vCPUs (AMD EPYC).", "Together these used 3.9 vCPU-hours."]}}